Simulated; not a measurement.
{"material": "amorphous SiO₂/largely crystalline HfO₂ with an oxide layer of 50% Nd and 50% Sc", "family": "dipole layers between amorphous silica and largely crystalline hafnia", "design": {"dopant": "Sc", "codopant": "Nd", "share": 50}, "added_cations_1e14_per_cm2": {"Nd": 3.63, "Sc": 3.63}, "method": "Learned potentials made this structure. NEP89 quenched the two films, and PET-MAD relaxed them, and then, with every mass set to 25 u, melted the middle of the stack at 5000 K, held it at 3200 K for 4.5 ps, cooled it to 1400 K in 9 ps and then to 100 K, and relaxed it. r²SCAN in our DFT code at 500 eV (PAW, Γ point, dipole correction) then relaxed it for up to 12 steps, towards 0.12 eV/Å. Atoms tagged 0 stayed where the potentials put them, and those tagged 2 moved as one body. The undoped stacks' and crystalline oxides' values were calculated beforehand in our DFT code, with the same PAW files. A threshold shift is the vacuum step of a blank, which is the same stack with a layer of HfO₂, less this stack's. The learned potential is poor for open 4f shells, so it melted La in place of Nd, and only the DFT relaxation tells the two apart. There Nd is trivalent, with its 4f electrons held in the core, so their levels are left out of the gap.", "check_against_measurements": "This method missed its check: for six elements, differences between mean shifts were 0.32 V off, where 0.25 was allowed and predicting no change gives 0.44. That supports a large change's direction, and not its size. The other quantities are unchecked. No measured shift was compared for Nd. Measured with Sc alone, in other stacks: −0.05 V for a whole film of its oxide, with fixed charge taken out (Adachi et al., ECS Transactions 11(4), 157, 2007).", "limits": "There is no silicon channel, gate metal or fixed charge, and the layer was put at the interface by hand. The potentials have no explicit long-range electrostatics. PET-MAD's energies favour large dipoles more than r²SCAN's do, so it probably exaggerates differences between layers. The slab's free faces can set its gap. The melt's height is fixed by an assumed volume for each oxide, which the added thickness mostly repeats.", "note": "This is one small glass. Its step scatters from glass to glass by 0.6 to 1.2 V, depending on the layer, so only the mean of many is a prediction. A state's shares are as our DFT code divides it among the atoms, and another division would give other shares.", "caution": "Some of these results are doubtful; see the notes after them.", "zero_of_the_shifts": "The blank only adds HfO₂ to HfO₂, which should shift nothing, yet its vacuum step lies 0.26 ± 0.05 V from that of the stack with no layer, for an unknown cause. So the zero of these shifts is unsure by about that much, and those from the blank were mostly more negative than the measured ones.", "threshold_shift_of_all_cells_V": {"mean": -0.433, "standard_error": 0.063, "cells": 128, "mean_from_the_stack_with_no_layer": -0.168}, "r2SCAN": {"vacuum_step_hafnia_less_silica_eV": -1.116, "slab_gap_eV": 4.165, "highest_filled_state_shares": {"O": 0.95, "Si": 0.0, "Hf": 0.05, "Nd": 0.0, "Sc": 0.0}, "lowest_empty_state_shares": {"O": 0.33, "Si": 0.0, "Hf": 0.26, "Nd": 0.02, "Sc": 0.39}, "threshold_shift_V": -0.173, "largest_force_left_eV_per_angstrom": 0.086, "dopants": {"Nd": {"effective_coordination_number": 5.67, "oxygen_bond_angstrom": 2.412, "share_of_its_oxygens_on_Si": 0.32, "share_of_its_oxygens_on_Hf": 0.73}, "Sc": {"effective_coordination_number": 4.27, "oxygen_bond_angstrom": 2.036, "share_of_its_oxygens_on_Si": 0.71, "share_of_its_oxygens_on_Hf": 0.35}}, "Si_O_Si_bridges": 41, "oxygens_on_one_Si": 14, "O_O_bonds": 0}, "structure_from_the_learned_potentials": {"cell_angstrom": [10.5, 10.5, 29.0], "elements": "O O O Si O Si Si Si Si O O O Si O O Si O O Si O Si O O Si O Si O Si O Si O O O O O Si O O Si O Si O O O O O O Si O O O O O O O Si O Si Si Si Si O Si O O O O O Si O O O O Hf O Hf Hf O O O O O O O O O Hf Hf O O O Hf O Hf O O O O Hf O Hf O O O Hf O Hf Hf O O O O Hf Hf Hf O Hf Hf O Hf O O O Hf Hf Hf O O O Hf O Hf O O O O O O O O Hf O O O Nd O Sc O O O O Sc Nd Sc Nd O O Sc O O O O O Nd", "tags": "10100111100101111100001100001000111111010101001000010001111010110101010022122122122221112121112222212211211121221221111211112212122111212111122211111111111111111111", "positions_angstrom": [[2.786, 5.374, 10.29], [8.64, 5.703, 7.486], [1.973, 9.738, 9.044], [5.654, 4.928, 6.676], [6.681, 10.021, 8.786], [5.372, 0.369, 8.587], [10.072, 3.165, 12.902], [3.43, 5.147, 13.939], [1.663, 4.853, 9.246], [6.353, 4.644, 8.123], [8.553, 8.902, 7.368], [0.844, 2.423, 12.236], [1.719, 0.686, 8.467], [2.174, 0.187, 11.688], [9.654, 4.632, 12.251], [3.338, 9.574, 11.899], [5.031, 0.926, 10.048], [3.124, 2.608, 11.002], [2.967, 1.622, 5.898], [2.766, 3.223, 5.587], [8.082, 9.222, 8.865], [2.188, 3.916, 7.956], [7.386, 8.269, 10.129], [1.831, 1.705, 11.188], [8.873, 7.211, 5.339], [7.969, 4.474, 8.333], [9.904, 9.843, 5.327], [2.728, 4.519, 6.541], [1.016, 7.909, 11.228], [0.227, 0.651, 5.868], [0.451, 7.987, 6.709], [4.494, 1.259, 5.405], [9.466, 6.621, 10.548], [9.589, 9.217, 9.596], [2.006, 5.896, 13.721], [3.234, 8.785, 8.871], [1.221, 1.594, 9.688], [6.695, 8.124, 12.786], [8.563, 2.838, 5.945], [0.167, 8.448, 15.854], [8.208, 5.837, 5.916], [8.302, 4.432, 9.894], [2.876, 1.287, 7.492], [4.647, 10.417, 12.375], [8.455, 3.114, 7.559], [5.592, 3.574, 5.811], [3.073, 8.439, 12.968], [9.53, 8.482, 6.155], [0.432, 0.506, 7.484], [6.58, 5.996, 5.868], [1.726, 0.815, 5.206], [3.64, 8.559, 10.481], [4.114, 5.325, 6.802], [0.811, 6.047, 8.495], [7.326, 1.817, 5.53], [10.005, 8.149, 10.818], [5.762, 2.372, 12.102], [5.675, 0.877, 11.556], [7.183, 8.202, 14.331], [1.43, 6.865, 7.243], [7.501, 8.916, 11.615], [1.761, 5.754, 6.092], [9.607, 5.031, 10.668], [0.399, 4.244, 10.074], [8.563, 4.352, 5.26], [5.88, 8.098, 15.366], [5.712, 1.647, 7.644], [4.374, 9.665, 8.116], [5.797, 2.002, 6.073], [9.087, 8.787, 12.063], [2.737, 7.598, 7.873], [9.898, 2.016, 5.564], [8.199, 2.983, 21.981], [9.673, 9.982, 23.365], [3.076, 0.014, 15.53], [9.675, 2.982, 23.365], [1.836, 8.232, 22.262], [6.887, 8.284, 20.101], [0.469, 4.73, 23.733], [2.949, 6.482, 21.978], [6.454, 9.85, 17.721], [5.67, 6.484, 21.784], [8.528, 1.234, 23.794], [3.276, 4.732, 23.792], [8.197, 6.486, 21.981], [1.476, 1.191, 20.142], [5.507, 2.787, 19.668], [1.137, 10.156, 16.082], [0.468, 8.233, 23.736], [6.508, 4.679, 20.048], [5.669, 9.983, 21.784], [5.552, 9.937, 19.635], [9.25, 5.337, 19.45], [0.248, 6.594, 19.712], [0.422, 2.982, 21.777], [5.717, 1.232, 23.74], [2.951, 2.983, 21.977], [8.528, 8.235, 23.794], [4.423, 2.981, 23.368], [1.658, 4.886, 20.016], [7.086, 1.234, 22.269], [3.275, 1.233, 23.791], [1.521, 6.642, 18.041], [4.415, 8.172, 19.725], [7.088, 4.734, 22.267], [8.229, 7.086, 14.838], [2.77, 8.228, 18.526], [2.695, 1.139, 18.701], [0.42, 9.981, 21.778], [9.092, 2.657, 18.025], [0.42, 6.483, 21.779], [8.529, 4.735, 23.793], [5.794, 6.604, 19.65], [7.084, 8.234, 22.271], [1.838, 4.731, 22.262], [9.012, 0.02, 17.528], [10.315, 2.857, 16.319], [4.849, 9.758, 16.251], [6.79, 6.328, 17.805], [4.42, 9.982, 23.368], [1.655, 8.13, 20.206], [5.516, 1.184, 16.121], [0.064, 0.985, 15.082], [8.133, 4.5, 18.138], [1.837, 1.233, 22.261], [9.673, 6.483, 23.365], [9.659, 8.171, 19.081], [5.717, 4.732, 23.738], [4.222, 5.896, 18.401], [4.42, 6.481, 23.368], [5.672, 2.982, 21.783], [7.445, 1.338, 17.249], [1.491, 1.656, 17.08], [3.425, 3.518, 13.655], [3.275, 8.232, 23.79], [4.345, 1.15, 20.007], [0.468, 1.234, 23.733], [6.878, 1.197, 19.911], [9.273, 4.841, 16.555], [7.741, 9.671, 14.76], [2.489, 4.805, 18.257], [2.948, 9.983, 21.978], [8.197, 9.984, 21.981], [5.716, 8.232, 23.743], [8.463, 8.322, 17.118], [3.785, 7.986, 16.741], [5.075, 6.514, 16.518], [3.676, 3.029, 18.38], [4.097, 5.18, 15.446], [6.517, 3.079, 17.943], [1.485, 4.136, 16.666], [8.758, 0.811, 14.173], [3.57, 2.449, 15.653], [2.628, 6.878, 11.809], [10.423, 6.132, 14.866], [7.085, 0.008, 11.64], [1.506, 9.818, 18.095], [4.384, 3.759, 11.74], [8.854, 2.144, 12.805], [10.451, 3.656, 14.42], [3.987, 10.099, 18.145], [4.296, 5.656, 12.656], [8.274, 2.057, 15.64], [10.027, 10.413, 19.632]]}, "structure_after_r2SCAN": {"cell_angstrom": [10.5, 10.5, 29.0], "elements": "O O O Si O Si Si Si Si O O O Si O O Si O O Si O Si O O Si O Si O Si O Si O O O O O Si O O Si O Si O O O O O O Si O O O O O O O Si O Si Si Si Si O Si O O O O O Si O O O O Hf O Hf Hf O O O O O O O O O Hf Hf O O O Hf O Hf O O O O Hf O Hf O O O Hf O Hf Hf O O O O Hf Hf Hf O Hf Hf O Hf O O O Hf Hf Hf O O O Hf O Hf O O O O O O O O Hf O O O Nd O Sc O O O O Sc Nd Sc Nd O O Sc O O O O O Nd", "tags": "10100111100101111100001100001000111111010101001000010001111010110101010022122122122221112121112222212211211121221221111211112212122111212111122211111111111111111111", "positions_angstrom": [[2.706, 5.324, 10.337], [8.64, 5.703, 7.486], [1.976, 9.738, 9.037], [5.654, 4.928, 6.676], [6.681, 10.021, 8.786], [5.369, 0.366, 8.586], [9.845, 2.876, 12.746], [2.941, 4.736, 13.976], [1.625, 4.831, 9.242], [6.353, 4.644, 8.123], [8.553, 8.902, 7.368], [0.741, 2.298, 12.184], [1.719, 0.686, 8.467], [2.073, 0.062, 11.703], [9.503, 4.428, 12.22], [3.225, 9.419, 11.874], [5.033, 0.883, 10.066], [3.097, 2.451, 10.998], [2.967, 1.622, 5.898], [2.766, 3.223, 5.587], [8.082, 9.222, 8.865], [2.188, 3.916, 7.956], [7.342, 8.169, 10.0], [1.771, 1.586, 11.186], [8.873, 7.211, 5.339], [7.969, 4.474, 8.333], [9.904, 9.843, 5.327], [2.728, 4.519, 6.541], [0.936, 7.89, 11.304], [0.227, 0.651, 5.868], [0.451, 7.987, 6.709], [4.494, 1.259, 5.405], [9.432, 6.542, 10.612], [9.55, 9.186, 9.657], [1.585, 5.561, 13.648], [3.232, 8.777, 8.867], [1.174, 1.561, 9.682], [6.446, 7.765, 12.502], [8.563, 2.838, 5.945], [-0.3, 7.94, 15.587], [8.208, 5.837, 5.916], [8.251, 4.39, 9.893], [2.876, 1.287, 7.492], [4.512, 10.282, 12.383], [8.455, 3.114, 7.559], [5.592, 3.574, 5.811], [3.021, 8.263, 12.949], [9.53, 8.482, 6.155], [0.432, 0.506, 7.484], [6.58, 5.996, 5.868], [1.726, 0.815, 5.206], [3.602, 8.514, 10.463], [4.114, 5.325, 6.802], [0.811, 6.047, 8.495], [7.326, 1.817, 5.53], [9.93, 8.089, 10.868], [5.683, 2.187, 12.243], [5.562, 0.733, 11.599], [6.779, 7.788, 14.095], [1.43, 6.865, 7.243], [7.342, 8.698, 11.525], [1.761, 5.754, 6.092], [9.555, 4.949, 10.678], [0.349, 4.21, 10.044], [8.563, 4.352, 5.26], [5.447, 7.623, 15.069], [5.712, 1.647, 7.644], [4.372, 9.663, 8.117], [5.797, 2.002, 6.073], [8.904, 8.654, 12.07], [2.737, 7.598, 7.873], [9.898, 2.016, 5.564], [7.642, 2.494, 21.673], [9.116, 9.493, 23.058], [2.575, -0.434, 15.25], [9.118, 2.493, 23.058], [1.279, 7.743, 21.954], [6.37, 7.822, 19.807], [-0.088, 4.241, 23.425], [2.392, 5.993, 21.67], [5.975, 9.334, 17.404], [5.113, 5.995, 21.476], [7.971, 0.744, 23.486], [2.72, 4.243, 23.484], [7.64, 5.996, 21.674], [0.961, 0.649, 19.823], [4.993, 2.296, 19.354], [0.624, 9.673, 15.744], [-0.089, 7.744, 23.428], [5.992, 4.199, 19.748], [5.112, 9.493, 21.477], [5.049, 9.465, 19.322], [8.764, 4.723, 19.279], [-0.246, 5.996, 19.385], [-0.135, 2.492, 21.47], [5.16, 0.743, 23.433], [2.394, 2.493, 21.669], [7.971, 7.745, 23.486], [3.866, 2.492, 23.06], [1.217, 4.393, 19.689], [6.529, 0.744, 21.962], [2.718, 0.744, 23.483], [1.05, 6.141, 17.713], [3.889, 7.713, 19.471], [6.53, 4.244, 21.96], [7.81, 6.66, 14.608], [2.298, 7.711, 18.224], [2.194, 0.636, 18.405], [-0.137, 9.492, 21.471], [8.561, 2.169, 17.73], [-0.137, 5.994, 21.471], [7.972, 4.246, 23.485], [5.296, 6.142, 19.375], [6.527, 7.744, 21.963], [1.281, 4.241, 21.954], [8.56, -0.458, 17.29], [9.824, 2.33, 16.098], [4.353, 9.287, 15.93], [6.332, 5.904, 17.538], [3.863, 9.493, 23.061], [1.048, 7.687, 19.864], [4.999, 0.713, 15.876], [-0.451, 0.501, 14.757], [7.63, 4.008, 17.91], [1.28, 0.744, 21.954], [9.116, 5.994, 23.057], [9.119, 7.485, 18.663], [5.16, 4.242, 23.43], [3.752, 5.491, 18.156], [3.863, 5.992, 23.06], [5.115, 2.492, 21.476], [6.985, 0.845, 16.947], [0.995, 1.147, 16.76], [3.063, 3.152, 13.576], [2.718, 7.743, 23.482], [3.807, 0.672, 19.702], [-0.089, 0.744, 23.425], [6.324, 0.716, 19.614], [8.778, 4.411, 16.363], [7.309, 9.257, 14.564], [2.057, 4.339, 17.918], [2.391, 9.493, 21.67], [7.64, 9.494, 21.673], [5.159, 7.743, 23.435], [7.907, 7.882, 16.801], [3.332, 7.507, 16.44], [4.645, 6.055, 16.275], [3.186, 2.524, 18.022], [3.425, 4.66, 15.548], [6.025, 2.592, 17.652], [0.939, 3.627, 16.471], [8.29, 0.42, 13.757], [3.061, 1.932, 15.492], [2.428, 6.673, 11.932], [9.951, 5.652, 14.787], [6.946, -0.2, 11.721], [1.042, 9.304, 17.748], [4.299, 3.564, 11.872], [8.692, 1.828, 12.467], [10.047, 3.254, 14.304], [3.501, 9.606, 17.84], [3.998, 5.381, 12.91], [7.787, 1.565, 15.318], [9.725, 9.607, 19.273]]}, "notes_on_the_results": {"known_limit": "Where our DFT code holds a lanthanide's 4f shell in the core, it uses pslibrary's PAW files with an added f projector. That projector was set by agreement with VASP, so a repeat in VASP isn't wholly independent. "}, "run_times": ["melt and quench of 2 cells with the learned potential PET-MAD, 64 runs (164 atoms): 2,202 to 6,378 s each on 4 vCPUs (AMD EPYC, Intel Xeon).", "r²SCAN relaxation in our DFT code, 128 runs (164 atoms): 132 to 704 s each on 16 vCPUs (AMD EPYC, Intel Xeon).", "HSE06 single point in our DFT code, 4 runs (164 atoms): 435 to 778 s each on 16 vCPUs (AMD EPYC)."]}